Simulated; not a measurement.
{"formula": "SrAg4Bi2", "space_group": "R-3m", "property": "electric field gradients and quadrupole couplings", "method": {"name": "r²SCAN", "program": "dft", "known_error": "In our tests on 74 crystals, 83 quadrupole couplings of various elements lay typically 10% from the measured ones, and within 25% four times in five, though small ones can be far off."}, "notes": ["The gradients are for atoms at rest. Vzz is the tensor's principal value of largest size. A coupling is the size of eQVzz/h, for the isotope's tabulated quadrupole moment Q (Stone, IAEA, INDC(NDS)-0833, 2021, and for Bi arXiv:2503.19488). A site's number counts its element's sites in the structure's order. The gradients are calculated with harder PAW data than usual, which can change the gradients at elements other than Bi by about a tenth.", "Spin–orbit coupling is left out, which can move the gradients at and beside Bi. In our tests it moved some heavy elements' by next to nothing, and Bi's in Bi₂Se₃ by over half."], "caution": "Some of these results are doubtful; see the notes after them.", "structure": {"cell": {"a": 4.836, "c": 25.594}, "sites": [["Sr", "3a", 0, 0, 0], ["Ag", "6c", 0, 0, 0.1425], ["Ag", "6c", 0, 0, 0.4417], ["Bi", "6c", 0, 0, 0.2568]], "relaxed_in": "r²SCAN", "starting_structure": "a guess, made by putting other elements into another crystal's structure, and relaxing or resizing it with learned potentials"}, "values": {"sites": {"Sr": {"Vzz_1e21_V_per_m2": -1.21, "asymmetry": 0.0, "isotope": "87Sr", "quadrupole_coupling_size_MHz": 8.89, "highest_NQR_line_MHz": 1.48}, "Ag1": {"Vzz_1e21_V_per_m2": -1.07, "asymmetry": 0.0}, "Ag2": {"Vzz_1e21_V_per_m2": 8.0, "asymmetry": 0.0}, "Bi": {"Vzz_1e21_V_per_m2": 8.72, "asymmetry": 0.0, "Vzz_axis": "along c (towards a neighbouring Ag)", "isotope": "209Bi", "quadrupole_coupling_size_MHz": 89.0, "highest_NQR_line_MHz": 14.8}}}, "ground_state": {"method": "r²SCAN", "program": "dft", "energy_above_hull_meV_per_atom": 61, "magnetic_order": "none"}, "notes_on_the_results": {"notes": ["By Löwdin's projections, Bi's p orbital along the axis of Vzz holds 1.32 electrons, and the two across it 1.34 each on average. These counts move charge from anions to cations, so they compare only between sites with like neighbours, and to about 0.03 electron. In our tests an imbalance of under 0.2 electron followed the gradient poorly.", "At Sr, Ag1 and Ag2, a coarser mesh of k-points may change the gradient by up to a quarter, or by 0.04 × 10²¹ V/m² where it is small."]}, "run_times": {"this_property": ["r²SCAN single point with electric field gradients, 2 runs (7 atoms, 800 eV cutoff): 24 s (1,323 k-points) and 38 s (2,704 k-points) on 16 vCPUs (AMD EPYC).", "r²SCAN single point (7 atoms, 500 k-points): 19 s on 4 vCPUs (AMD EPYC).", "Together these used 18 vCPU-minutes."]}}